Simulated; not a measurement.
{"material": "amorphous B₀.₉Hf₀.₁O₁.₅₅ on GaN", "family": "amorphous insulators on GaN and silicon carbide", "design": {"channel": "GaN", "host": "B", "guest": "Hf", "share": 0.1, "nitrogen": 0}, "what": "one periodic stack of amorphous B₀.₉Hf₀.₁O₁.₅₅ and GaN(0001), with two interfaces", "formula": "Ga120Hf5B46H18N120O88", "method": "Quenched from the melt with the learned potential PET-MAD, and partly relaxed in r²SCAN with the channel's inner planes held. The barriers use this stack's line-up, HSE06 edges for the channel, and dielectric-dependent PBE0 edges for the vibrating glass. The channel is two mirrored halves, whose backs are capped with hydrogen and face each other across a gap.", "check_against_measurements": {"summary": "Barriers for holes were compared with 18 photoemission values from three groups, mostly of simple oxides on GaN. A change of insulator within one group's values was 0.63 eV off, against 1.03 eV for predicting no change, but among the metal oxides alone it was hardly better than predicting no change. Barriers for electrons failed the same check (1.6 eV off, no better than no change), and oxynitrides, the interface's own dipole and the other properties are unchecked.", "properties": {"barrier for holes": {"bar": "missed, with an error in a change of 0.63 eV, where 0.5 was allowed and predicting no change gives 1.03", "least_change_taken_as_resolved": "0.65 eV"}}, "failed": {"barrier for electrons": "an error in a change of 1.63 eV, against a bar of 0.50 and 1.60 for predicting no change"}}, "caveats": ["The hybrid's gaps of these glasses can miss those of real films by about 2 eV either way. Silica's is 9.9 eV against a measured 8.9 (Afanas'ev and Stesmans, 2000), and MgO's barriers on GaN are 2.3 eV for holes and 0.1 for electrons, against a measured 1.2 and 2.8 (Supardan and colleagues, 2019)."], "caution": "Some of these results are doubtful; see the notes after them.", "quench_ps": 13.8, "barriers_ev": {"electrons": 4.785, "holes": 1.531}, "r2scan_gap_at_one_k_point_ev": 1.794, "largest_force_left_ev_angstrom": 0.212, "structure_from_learned_potential": {"lattice_angstrom": [[9.567, 5.524, 0.0], [-9.567, 5.524, 0.0], [0.0, 0.0, 49.102]], "sites_fractional": [["Ga", 0.9993, 0.5001, 0.5719], ["Ga", 0.1677, 0.8381, 0.5716], ["Ga", 0.9976, 0.9888, 0.5666], ["Ga", 0.1626, 0.3249, 0.5708], ["Ga", 0.3356, 0.6624, 0.5731], ["Ga", 0.336, 0.1679, 0.5705], ["Ga", 0.4955, 0.496, 0.5725], ["Ga", 0.6655, 0.8267, 0.5663], ["Ga", 0.5075, 0.0006, 0.5717], ["Ga", 0.6758, 0.3362, 0.5733], ["Ga", 0.831, 0.6699, 0.5704], ["Ga", 0.8384, 0.1672, 0.5719], ["N", 0.1703, 0.6692, 0.5606], ["N", 0.3399, 0.0024, 0.5588], ["N", 0.1629, 0.1595, 0.5577], ["N", 0.3271, 0.4917, 0.5585], ["N", 0.4995, 0.8295, 0.5579], ["N", 0.5064, 0.3346, 0.5594], ["N", 0.6594, 0.659, 0.5569], ["N", 0.8321, 0.9952, 0.5581], ["N", 0.6736, 0.1686, 0.5586], ["N", 0.8356, 0.5058, 0.5584], ["N", 0.9994, 0.8277, 0.5557], ["N", 0.0025, 0.3337, 0.558], ["Ga", 0.1671, 0.6668, 0.5196], ["Ga", 0.3344, 0.0003, 0.5189], ["Ga", 0.1671, 0.1669, 0.5178], ["Ga", 0.3328, 0.4992, 0.5189], ["Ga", 0.4985, 0.8327, 0.5181], ["Ga", 0.5022, 0.3344, 0.5193], ["Ga", 0.6655, 0.6644, 0.5176], ["Ga", 0.8331, 0.0005, 0.5176], ["Ga", 0.6677, 0.1676, 0.519], ["Ga", 0.8334, 0.5005, 0.5188], ["Ga", 0.0, 0.8316, 0.517], ["Ga", 0.0006, 0.3338, 0.5186], ["N", 0.0, 0.5, 0.5055], ["N", 0.1667, 0.8333, 0.5055], ["N", 0.0, 0.0, 0.5055], ["N", 0.1667, 0.3333, 0.5055], ["N", 0.3333, 0.6667, 0.5055], ["N", 0.3333, 0.1667, 0.5055], ["N", 0.5, 0.5, 0.5055], ["N", 0.6667, 0.8333, 0.5055], ["N", 0.5, 0.0, 0.5055], ["N", 0.6667, 0.3333, 0.5055], ["N", 0.8333, 0.6667, 0.5055], ["N", 0.8333, 0.1667, 0.5055], ["Ga", 0.0, 0.5, 0.4656], ["Ga", 0.1667, 0.8333, 0.4656], ["Ga", 0.0, 0.0, 0.4656], ["Ga", 0.1667, 0.3333, 0.4656], ["Ga", 0.3333, 0.6667, 0.4656], ["Ga", 0.3333, 0.1667, 0.4656], ["Ga", 0.5, 0.5, 0.4656], ["Ga", 0.6667, 0.8333, 0.4656], ["Ga", 0.5, 0.0, 0.4656], ["Ga", 0.6667, 0.3333, 0.4656], ["Ga", 0.8333, 0.6667, 0.4656], ["Ga", 0.8333, 0.1667, 0.4656], ["N", 0.1667, 0.6667, 0.4526], ["N", 0.3333, 1.0, 0.4526], ["N", 0.1667, 0.1667, 0.4526], ["N", 0.3333, 0.5, 0.4526], ["N", 0.5, 0.8333, 0.4526], ["N", 0.5, 0.3333, 0.4526], ["N", 0.6667, 0.6667, 0.4526], ["N", 0.8333, 1.0, 0.4526], ["N", 0.6667, 0.1667, 0.4526], ["N", 0.8333, 0.5, 0.4526], ["N", 0.0, 0.8333, 0.4526], ["N", 1.0, 0.3333, 0.4526], ["Ga", 0.1667, 0.6667, 0.4127], ["Ga", 0.3333, 1.0, 0.4127], ["Ga", 0.1667, 0.1667, 0.4127], ["Ga", 0.3333, 0.5, 0.4127], ["Ga", 0.5, 0.8333, 0.4127], ["Ga", 0.5, 0.3333, 0.4127], ["Ga", 0.6667, 0.6667, 0.4127], ["Ga", 0.8333, 1.0, 0.4127], ["Ga", 0.6667, 0.1667, 0.4127], ["Ga", 0.8333, 0.5, 0.4127], ["Ga", 0.0, 0.8333, 0.4127], ["Ga", 1.0, 0.3333, 0.4127], ["N", 0.0, 0.5, 0.3997], ["N", 0.1667, 0.8333, 0.3997], ["N", 0.0, 0.0, 0.3997], ["N", 0.1667, 0.3333, 0.3997], ["N", 0.3333, 0.6667, 0.3997], ["N", 0.3333, 0.1667, 0.3997], ["N", 0.5, 0.5, 0.3997], ["N", 0.6667, 0.8333, 0.3997], ["N", 0.5, 0.0, 0.3997], ["N", 0.6667, 0.3333, 0.3997], ["N", 0.8333, 0.6667, 0.3997], ["N", 0.8333, 0.1667, 0.3997], ["Ga", 0.0, 0.5, 0.3598], ["Ga", 0.1667, 0.8333, 0.3598], ["Ga", 0.0, 0.0, 0.3598], ["Ga", 0.1667, 0.3333, 0.3598], ["Ga", 0.3333, 0.6667, 0.3598], ["Ga", 0.3333, 0.1667, 0.3598], ["Ga", 0.5, 0.5, 0.3598], ["Ga", 0.6667, 0.8333, 0.3598], ["Ga", 0.5, 0.0, 0.3598], ["Ga", 0.6667, 0.3333, 0.3598], ["Ga", 0.8333, 0.6667, 0.3598], ["Ga", 0.8333, 0.1667, 0.3598], ["N", 0.1667, 0.6667, 0.3468], ["N", 0.3333, 1.0, 0.3468], ["N", 0.1667, 0.1667, 0.3468], ["N", 0.3333, 0.5, 0.3468], ["N", 0.5, 0.8333, 0.3468], ["N", 0.5, 0.3333, 0.3468], ["N", 0.6667, 0.6667, 0.3468], ["N", 0.8333, 1.0, 0.3468], ["N", 0.6667, 0.1667, 0.3468], ["N", 0.8333, 0.5, 0.3468], ["N", 0.0, 0.8333, 0.3468], ["N", 1.0, 0.3333, 0.3468], ["H", 0.3333, 1.0, 0.326], ["H", 0.1667, 0.1667, 0.326], ["H", 0.3333, 0.5, 0.326], ["H", 0.5, 0.8333, 0.326], ["H", 0.6667, 0.6667, 0.326], ["H", 0.6667, 0.1667, 0.326], ["H", 0.8333, 0.5, 0.326], ["H", 0.0, 0.8333, 0.326], ["H", 1.0, 0.3333, 0.326], ["Ga", 0.0015, 0.4999, 0.003], ["Ga", 0.1604, 0.8221, 0.9993], ["Ga", 0.9991, 0.004, 0.9996], ["Ga", 0.169, 0.3323, 0.0021], ["Ga", 0.3291, 0.6545, 0.9996], ["Ga", 0.3337, 0.1632, 0.0068], ["Ga", 0.5088, 0.5033, 0.0016], ["Ga", 0.6627, 0.8337, 0.0005], ["Ga", 0.5028, 0.9922, 0.9984], ["Ga", 0.6674, 0.3313, 0.0001], ["Ga", 0.832, 0.6695, 0.9994], ["Ga", 0.8365, 0.1753, 0.9989], ["N", 0.1689, 0.6639, 0.0142], ["N", 0.332, 0.9933, 0.0107], ["N", 0.1683, 0.1652, 0.0144], ["N", 0.3391, 0.4945, 0.0139], ["N", 0.4914, 0.8237, 0.0137], ["N", 0.5, 0.3316, 0.0138], ["N", 0.6688, 0.6706, 0.014], ["N", 0.832, 0.0047, 0.012], ["N", 0.6649, 0.1641, 0.0126], ["N", 0.8322, 0.5012, 0.013], ["N", 0.0002, 0.8363, 0.012], ["N", 0.0044, 0.3344, 0.0141], ["Ga", 0.1679, 0.6665, 0.0534], ["Ga", 0.3335, 0.9968, 0.0528], ["Ga", 0.1654, 0.1663, 0.0541], ["Ga", 0.3346, 0.5002, 0.0533], ["Ga", 0.4986, 0.8315, 0.0528], ["Ga", 0.5015, 0.3348, 0.0539], ["Ga", 0.6674, 0.668, 0.0533], ["Ga", 0.8328, 0.0009, 0.0523], ["Ga", 0.6666, 0.166, 0.0524], ["Ga", 0.8328, 0.5006, 0.0529], ["Ga", 0.9999, 0.8338, 0.0523], ["Ga", 0.9999, 0.3329, 0.0535], ["N", 0.0, 0.5, 0.0659], ["N", 0.1667, 0.8333, 0.0659], ["N", 0.0, 0.0, 0.0659], ["N", 0.1667, 0.3333, 0.0659], ["N", 0.3333, 0.6667, 0.0659], ["N", 0.3333, 0.1667, 0.0659], ["N", 0.5, 0.5, 0.0659], ["N", 0.6667, 0.8333, 0.0659], ["N", 0.5, 0.0, 0.0659], ["N", 0.6667, 0.3333, 0.0659], ["N", 0.8333, 0.6667, 0.0659], ["N", 0.8333, 0.1667, 0.0659], ["Ga", 0.0, 0.5, 0.1058], ["Ga", 0.1667, 0.8333, 0.1058], ["Ga", 0.0, 0.0, 0.1058], ["Ga", 0.1667, 0.3333, 0.1058], ["Ga", 0.3333, 0.6667, 0.1058], ["Ga", 0.3333, 0.1667, 0.1058], ["Ga", 0.5, 0.5, 0.1058], ["Ga", 0.6667, 0.8333, 0.1058], ["Ga", 0.5, 0.0, 0.1058], ["Ga", 0.6667, 0.3333, 0.1058], ["Ga", 0.8333, 0.6667, 0.1058], ["Ga", 0.8333, 0.1667, 0.1058], ["N", 0.1667, 0.6667, 0.1188], ["N", 0.3333, 1.0, 0.1188], ["N", 0.1667, 0.1667, 0.1188], ["N", 0.3333, 0.5, 0.1188], ["N", 0.5, 0.8333, 0.1188], ["N", 0.5, 0.3333, 0.1188], ["N", 0.6667, 0.6667, 0.1188], ["N", 0.8333, 1.0, 0.1188], ["N", 0.6667, 0.1667, 0.1188], ["N", 0.8333, 0.5, 0.1188], ["N", 0.0, 0.8333, 0.1188], ["N", 1.0, 0.3333, 0.1188], ["Ga", 0.1667, 0.6667, 0.1587], ["Ga", 0.3333, 1.0, 0.1587], ["Ga", 0.1667, 0.1667, 0.1587], ["Ga", 0.3333, 0.5, 0.1587], ["Ga", 0.5, 0.8333, 0.1587], ["Ga", 0.5, 0.3333, 0.1587], ["Ga", 0.6667, 0.6667, 0.1587], ["Ga", 0.8333, 1.0, 0.1587], ["Ga", 0.6667, 0.1667, 0.1587], ["Ga", 0.8333, 0.5, 0.1587], ["Ga", 0.0, 0.8333, 0.1587], ["Ga", 1.0, 0.3333, 0.1587], ["N", 0.0, 0.5, 0.1717], ["N", 0.1667, 0.8333, 0.1717], ["N", 0.0, 0.0, 0.1717], ["N", 0.1667, 0.3333, 0.1717], ["N", 0.3333, 0.6667, 0.1717], ["N", 0.3333, 0.1667, 0.1717], ["N", 0.5, 0.5, 0.1717], ["N", 0.6667, 0.8333, 0.1717], ["N", 0.5, 0.0, 0.1717], ["N", 0.6667, 0.3333, 0.1717], ["N", 0.8333, 0.6667, 0.1717], ["N", 0.8333, 0.1667, 0.1717], ["Ga", 0.0, 0.5, 0.2116], ["Ga", 0.1667, 0.8333, 0.2116], ["Ga", 0.0, 0.0, 0.2116], ["Ga", 0.1667, 0.3333, 0.2116], ["Ga", 0.3333, 0.6667, 0.2116], ["Ga", 0.3333, 0.1667, 0.2116], ["Ga", 0.5, 0.5, 0.2116], ["Ga", 0.6667, 0.8333, 0.2116], ["Ga", 0.5, 0.0, 0.2116], ["Ga", 0.6667, 0.3333, 0.2116], ["Ga", 0.8333, 0.6667, 0.2116], ["Ga", 0.8333, 0.1667, 0.2116], ["N", 0.1667, 0.6667, 0.2246], ["N", 0.3333, 1.0, 0.2246], ["N", 0.1667, 0.1667, 0.2246], ["N", 0.3333, 0.5, 0.2246], ["N", 0.5, 0.8333, 0.2246], ["N", 0.5, 0.3333, 0.2246], ["N", 0.6667, 0.6667, 0.2246], ["N", 0.8333, 1.0, 0.2246], ["N", 0.6667, 0.1667, 0.2246], ["N", 0.8333, 0.5, 0.2246], ["N", 0.0, 0.8333, 0.2246], ["N", 1.0, 0.3333, 0.2246], ["H", 0.3333, 1.0, 0.2454], ["H", 0.1667, 0.1667, 0.2454], ["H", 0.3333, 0.5, 0.2454], ["H", 0.5, 0.8333, 0.2454], ["H", 0.6667, 0.6667, 0.2454], ["H", 0.6667, 0.1667, 0.2454], ["H", 0.8333, 0.5, 0.2454], ["H", 0.0, 0.8333, 0.2454], ["H", 1.0, 0.3333, 0.2454], ["O", 0.8628, 0.5157, 0.888], ["B", 0.049, 0.1638, 0.7169], ["O", 0.2365, 0.1729, 0.8197], ["B", 0.6438, 0.2055, 0.7221], ["O", 0.3226, 0.4458, 0.7328], ["B", 0.922, 0.5079, 0.9112], ["O", 0.3253, 0.2007, 0.6064], ["B", 0.8936, 0.8438, 0.6721], ["O", 0.4382, 0.2961, 0.9375], ["O", 0.1415, 0.1728, 0.9237], ["O", 0.5005, 0.7034, 0.737], ["B", 0.4951, 0.7731, 0.7605], ["B", 0.7979, 0.1012, 0.7189], ["O", 0.9075, 0.6696, 0.6349], ["B", 0.4923, 0.7103, 0.669], ["B", 0.0463, 0.6391, 0.9506], ["B", 0.7448, 0.9572, 0.9117], ["O", 0.714, 0.793, 0.7929], ["O", 0.6242, 0.9341, 0.9236], ["B", 0.5919, 0.1124, 0.843], ["O", 0.7516, 0.0183, 0.8054], ["O", 0.3788, 0.2029, 0.7399], ["B", 0.4123, 0.8709, 0.675], ["O", 0.0527, 0.4162, 0.6753], ["B", 0.4387, 0.5973, 0.6216], ["B", 0.0164, 0.8667, 0.8088], ["O", 0.3611, 0.1455, 0.681], ["B", 0.8472, 0.4013, 0.621], ["B", 0.4058, 0.5708, 0.734], ["O", 0.4668, 0.6827, 0.8296], ["O", 0.6621, 0.6261, 0.9226], ["O", 0.2701, 0.9754, 0.8565], ["B", 0.7645, 0.7096, 0.8014], ["O", 0.0854, 0.9782, 0.7917], ["O", 0.3966, 0.7429, 0.6799], ["Hf", 0.9868, 0.0921, 0.8801], ["O", 0.7665, 0.8522, 0.9013], ["O", 0.8204, 0.7621, 0.6011], ["O", 0.565, 0.506, 0.9637], ["O", 0.3762, 0.4579, 0.8747], ["B", 0.3386, 0.3112, 0.8216], ["O", 0.1193, 0.7576, 0.9643], ["B", 0.9774, 0.468, 0.663], ["O", 0.8548, 0.0866, 0.9076], ["O", 0.1724, 0.3183, 0.9634], ["O", 0.9745, 0.464, 0.8531], ["O", 0.2363, 0.2022, 0.6493], ["Hf", 0.3274, 0.3044, 0.9059], ["B", 0.1146, 0.5452, 0.8501], ["B", 0.5046, 0.2723, 0.7536], ["O", 0.6194, 0.271, 0.7429], ["O", 0.9523, 0.7661, 0.6796], ["B", 0.1338, 0.9429, 0.856], ["O", 0.9853, 0.5027, 0.9643], ["B", 0.4612, 0.9451, 0.6256], ["O", 0.1236, 0.8962, 0.6039], ["Hf", 0.2932, 0.5878, 0.8069], ["O", 0.8837, 0.3809, 0.9235], ["B", 0.5457, 0.369, 0.9538], ["O", 0.0734, 0.9769, 0.8765], ["O", 0.0858, 0.4495, 0.7889], ["O", 0.8416, 0.4116, 0.7926], ["B", 0.2501, 0.186, 0.7464], ["O", 0.3751, 0.6618, 0.6091], ["O", 0.6396, 0.8305, 0.964], ["O", 0.1466, 0.2887, 0.8776], ["O", 0.4901, 0.9439, 0.6524], ["B", 0.9612, 0.6796, 0.6607], ["O", 0.2239, 0.2041, 0.7731], ["O", 0.8943, 0.0605, 0.8448], ["O", 0.4689, 0.3503, 0.832], ["O", 0.0162, 0.631, 0.9238], ["B", 0.9028, 0.3674, 0.9503], ["O", 0.5103, 0.1003, 0.8648], ["O", 0.6353, 0.3316, 0.9637], ["O", 0.7665, 0.2026, 0.7244], ["B", 0.2224, 0.9267, 0.6232], ["O", 0.7191, 0.3475, 0.6092], ["B", 0.2609, 0.4623, 0.9504], ["O", 0.6712, 0.5828, 0.8128], ["Hf", 0.5292, 0.5601, 0.8436], ["O", 0.7013, 0.9824, 0.7053], ["B", 0.5928, 0.9099, 0.9507], ["O", 0.8681, 0.8573, 0.6452], ["B", 0.3827, 0.0889, 0.8682], ["B", 0.0046, 0.2134, 0.6225], ["B", 0.7795, 0.0514, 0.8325], ["B", 0.8669, 0.7637, 0.6267], ["O", 0.5623, 0.9989, 0.6067], ["B", 0.7254, 0.8874, 0.6923], ["B", 0.6948, 0.7081, 0.8993], ["O", 0.6243, 0.7704, 0.6798], ["O", 0.0239, 0.067, 0.9647], ["B", 0.2416, 0.2251, 0.6221], ["O", 0.8584, 0.9081, 0.6916], ["O", 0.4851, 0.5182, 0.6089], ["O", 0.0507, 0.8621, 0.835], ["O", 0.2196, 0.9783, 0.6482], ["O", 0.3768, 0.7101, 0.7754], ["O", 0.1471, 0.1374, 0.7276], ["O", 0.0827, 0.2374, 0.6934], ["B", 0.9638, 0.4308, 0.7905], ["O", 0.8956, 0.1548, 0.606], ["O", 0.1761, 0.6364, 0.8295], ["B", 0.1802, 0.1168, 0.7947], ["O", 0.61, 0.8959, 0.7677], ["O", 0.2732, 0.5693, 0.9659], ["O", 0.9015, 0.7482, 0.7989], ["O", 0.8583, 0.2497, 0.9642], ["O", 0.6572, 0.6483, 0.8747], ["O", 0.3624, 0.9326, 0.6921], ["O", 0.9212, 0.1168, 0.7288], ["B", 0.4246, 0.0767, 0.6916], ["B", 0.2385, 0.4267, 0.872], ["O", 0.3677, 0.1821, 0.8838], ["O", 0.8094, 0.6837, 0.9626], ["B", 0.8576, 0.469, 0.8618], ["O", 0.9748, 0.4655, 0.6079], ["O", 0.5845, 0.1696, 0.819], ["O", 0.5582, 0.1516, 0.7004], ["O", 0.4613, 0.614, 0.6493], ["O", 0.5208, 0.9666, 0.9627], ["Hf", 0.6481, 0.3647, 0.8101], ["O", 0.205, 0.5253, 0.8669], ["O", 0.3131, 0.4195, 0.8178], ["O", 0.8558, 0.3868, 0.6489], ["O", 0.1468, 0.2686, 0.6107], ["B", 0.2729, 0.1084, 0.6596], ["B", 0.1081, 0.1789, 0.9498], ["B", 0.6952, 0.9048, 0.7891], ["O", 0.7465, 0.43, 0.8464], ["B", 0.0432, 0.2894, 0.6727], ["O", 0.993, 0.2114, 0.6495], ["O", 0.5266, 0.3388, 0.7776], ["O", 0.3238, 0.8945, 0.6163], ["B", 0.6875, 0.6211, 0.9493], ["O", 0.3119, 0.4622, 0.9264], ["O", 0.0229, 0.6059, 0.6683], ["O", 0.6925, 0.0765, 0.8481]]}, "structure_after_r2scan": {"lattice_angstrom": [[9.567, 5.524, 0.0], [-9.567, 5.524, 0.0], [0.0, 0.0, 49.102]], "sites_fractional": [["Ga", 0.9943, 0.4954, 0.5726], ["Ga", 0.1713, 0.8403, 0.5721], ["Ga", 0.9908, 0.9989, 0.5713], ["Ga", 0.1665, 0.326, 0.5705], ["Ga", 0.3341, 0.6619, 0.573], ["Ga", 0.3372, 0.1688, 0.569], ["Ga", 0.4973, 0.4982, 0.5722], ["Ga", 0.6606, 0.8302, 0.5669], ["Ga", 0.5098, 0.0021, 0.5723], ["Ga", 0.6729, 0.3387, 0.5719], ["Ga", 0.8383, 0.68, 0.5711], ["Ga", 0.8337, 0.1574, 0.573], ["N", 0.1665, 0.666, 0.5611], ["N", 0.342, 0.003, 0.5582], ["N", 0.1636, 0.1605, 0.5577], ["N", 0.329, 0.4945, 0.5582], ["N", 0.4945, 0.8296, 0.5577], ["N", 0.506, 0.338, 0.5583], ["N", 0.6638, 0.6649, 0.5581], ["N", 0.8256, 0.9922, 0.5566], ["N", 0.6744, 0.1721, 0.5584], ["N", 0.8365, 0.511, 0.5587], ["N", 0.0076, 0.8414, 0.5575], ["N", 0.0004, 0.3302, 0.559], ["Ga", 0.1665, 0.6665, 0.52], ["Ga", 0.3347, 0.0002, 0.5188], ["Ga", 0.1658, 0.1656, 0.5182], ["Ga", 0.3327, 0.4994, 0.5188], ["Ga", 0.4981, 0.833, 0.5182], ["Ga", 0.5019, 0.3348, 0.5188], ["Ga", 0.6663, 0.6655, 0.5183], ["Ga", 0.8332, 0.0001, 0.5175], ["Ga", 0.668, 0.1676, 0.5191], ["Ga", 0.8337, 0.5016, 0.5191], ["Ga", 0.0015, 0.8347, 0.5185], ["Ga", 1.0, 0.333, 0.5192], ["N", 0.0, 0.5, 0.5055], ["N", 0.1667, 0.8333, 0.5055], ["N", 0.0, 0.0, 0.5055], ["N", 0.1667, 0.3333, 0.5055], ["N", 0.3333, 0.6667, 0.5055], ["N", 0.3333, 0.1667, 0.5055], ["N", 0.5, 0.5, 0.5055], ["N", 0.6667, 0.8333, 0.5055], ["N", 0.5, 0.0, 0.5055], ["N", 0.6667, 0.3333, 0.5055], ["N", 0.8333, 0.6667, 0.5055], ["N", 0.8333, 0.1667, 0.5055], ["Ga", 0.0, 0.5, 0.4656], ["Ga", 0.1667, 0.8333, 0.4656], ["Ga", 0.0, 0.0, 0.4656], ["Ga", 0.1667, 0.3333, 0.4656], ["Ga", 0.3333, 0.6667, 0.4656], ["Ga", 0.3333, 0.1667, 0.4656], ["Ga", 0.5, 0.5, 0.4656], ["Ga", 0.6667, 0.8333, 0.4656], ["Ga", 0.5, 0.0, 0.4656], ["Ga", 0.6667, 0.3333, 0.4656], ["Ga", 0.8333, 0.6667, 0.4656], ["Ga", 0.8333, 0.1667, 0.4656], ["N", 0.1667, 0.6667, 0.4526], ["N", 0.3333, 1.0, 0.4526], ["N", 0.1667, 0.1667, 0.4526], ["N", 0.3333, 0.5, 0.4526], ["N", 0.5, 0.8333, 0.4526], ["N", 0.5, 0.3333, 0.4526], ["N", 0.6667, 0.6667, 0.4526], ["N", 0.8333, 1.0, 0.4526], ["N", 0.6667, 0.1667, 0.4526], ["N", 0.8333, 0.5, 0.4526], ["N", 0.0, 0.8333, 0.4526], ["N", 1.0, 0.3333, 0.4526], ["Ga", 0.1667, 0.6667, 0.4127], ["Ga", 0.3333, 1.0, 0.4127], ["Ga", 0.1667, 0.1667, 0.4127], ["Ga", 0.3333, 0.5, 0.4127], ["Ga", 0.5, 0.8333, 0.4127], ["Ga", 0.5, 0.3333, 0.4127], ["Ga", 0.6667, 0.6667, 0.4127], ["Ga", 0.8333, 1.0, 0.4127], ["Ga", 0.6667, 0.1667, 0.4127], ["Ga", 0.8333, 0.5, 0.4127], ["Ga", 0.0, 0.8333, 0.4127], ["Ga", 1.0, 0.3333, 0.4127], ["N", 0.0, 0.5, 0.3997], ["N", 0.1667, 0.8333, 0.3997], ["N", 0.0, 0.0, 0.3997], ["N", 0.1667, 0.3333, 0.3997], ["N", 0.3333, 0.6667, 0.3997], ["N", 0.3333, 0.1667, 0.3997], ["N", 0.5, 0.5, 0.3997], ["N", 0.6667, 0.8333, 0.3997], ["N", 0.5, 0.0, 0.3997], ["N", 0.6667, 0.3333, 0.3997], ["N", 0.8333, 0.6667, 0.3997], ["N", 0.8333, 0.1667, 0.3997], ["Ga", 0.0, 0.5, 0.3598], ["Ga", 0.1667, 0.8333, 0.3598], ["Ga", 0.0, 0.0, 0.3598], ["Ga", 0.1667, 0.3333, 0.3598], ["Ga", 0.3333, 0.6667, 0.3598], ["Ga", 0.3333, 0.1667, 0.3598], ["Ga", 0.5, 0.5, 0.3598], ["Ga", 0.6667, 0.8333, 0.3598], ["Ga", 0.5, 0.0, 0.3598], ["Ga", 0.6667, 0.3333, 0.3598], ["Ga", 0.8333, 0.6667, 0.3598], ["Ga", 0.8333, 0.1667, 0.3598], ["N", 0.1667, 0.6667, 0.3468], ["N", 0.3333, 1.0, 0.3468], ["N", 0.1667, 0.1667, 0.3468], ["N", 0.3333, 0.5, 0.3468], ["N", 0.5, 0.8333, 0.3468], ["N", 0.5, 0.3333, 0.3468], ["N", 0.6667, 0.6667, 0.3468], ["N", 0.8333, 1.0, 0.3468], ["N", 0.6667, 0.1667, 0.3468], ["N", 0.8333, 0.5, 0.3468], ["N", 0.0, 0.8333, 0.3468], ["N", 1.0, 0.3333, 0.3468], ["H", 0.3333, 1.0, 0.326], ["H", 0.1667, 0.1667, 0.326], ["H", 0.3333, 0.5, 0.326], ["H", 0.5, 0.8333, 0.326], ["H", 0.6667, 0.6667, 0.326], ["H", 0.6667, 0.1667, 0.326], ["H", 0.8333, 0.5, 0.326], ["H", 0.0, 0.8333, 0.326], ["H", 1.0, 0.3333, 0.326], ["Ga", 0.9998, 0.5012, 0.0021], ["Ga", 0.1572, 0.823, 0.9985], ["Ga", 0.9973, 0.0067, 0.9994], ["Ga", 0.1682, 0.3347, 0.0017], ["Ga", 0.3279, 0.6578, 0.9997], ["Ga", 0.3326, 0.1648, 0.0064], ["Ga", 0.5072, 0.5054, 0.0017], ["Ga", 0.6611, 0.8351, 0.0007], ["Ga", 0.4998, 0.9923, 0.9982], ["Ga", 0.6634, 0.3312, 0.9991], ["Ga", 0.8294, 0.6703, 0.9989], ["Ga", 0.8345, 0.1764, 0.9986], ["N", 0.1662, 0.6656, 0.0139], ["N", 0.3294, 0.9939, 0.0107], ["N", 0.1676, 0.1676, 0.0142], ["N", 0.3375, 0.4966, 0.0139], ["N", 0.4903, 0.8254, 0.0141], ["N", 0.4985, 0.3333, 0.0139], ["N", 0.6677, 0.6721, 0.0142], ["N", 0.8304, 0.0062, 0.0122], ["N", 0.6621, 0.1649, 0.0123], ["N", 0.8297, 0.5012, 0.0125], ["N", 0.9979, 0.838, 0.0117], ["N", 0.0033, 0.3363, 0.0139], ["Ga", 0.1674, 0.6666, 0.0531], ["Ga", 0.3331, 0.9966, 0.0525], ["Ga", 0.1654, 0.1667, 0.0539], ["Ga", 0.3343, 0.5003, 0.0532], ["Ga", 0.4985, 0.8318, 0.0529], ["Ga", 0.5014, 0.3349, 0.0538], ["Ga", 0.6674, 0.6682, 0.0533], ["Ga", 0.8325, 0.0011, 0.0522], ["Ga", 0.6662, 0.1662, 0.0521], ["Ga", 0.8324, 0.5005, 0.0524], ["Ga", 0.9994, 0.8339, 0.052], ["Ga", 0.9998, 0.3333, 0.0533], ["N", 0.0, 0.5, 0.0659], ["N", 0.1667, 0.8333, 0.0659], ["N", 0.0, 0.0, 0.0659], ["N", 0.1667, 0.3333, 0.0659], ["N", 0.3333, 0.6667, 0.0659], ["N", 0.3333, 0.1667, 0.0659], ["N", 0.5, 0.5, 0.0659], ["N", 0.6667, 0.8333, 0.0659], ["N", 0.5, 0.0, 0.0659], ["N", 0.6667, 0.3333, 0.0659], ["N", 0.8333, 0.6667, 0.0659], ["N", 0.8333, 0.1667, 0.0659], ["Ga", 0.0, 0.5, 0.1058], ["Ga", 0.1667, 0.8333, 0.1058], ["Ga", 0.0, 0.0, 0.1058], ["Ga", 0.1667, 0.3333, 0.1058], ["Ga", 0.3333, 0.6667, 0.1058], ["Ga", 0.3333, 0.1667, 0.1058], ["Ga", 0.5, 0.5, 0.1058], ["Ga", 0.6667, 0.8333, 0.1058], ["Ga", 0.5, 0.0, 0.1058], ["Ga", 0.6667, 0.3333, 0.1058], ["Ga", 0.8333, 0.6667, 0.1058], ["Ga", 0.8333, 0.1667, 0.1058], ["N", 0.1667, 0.6667, 0.1188], ["N", 0.3333, 1.0, 0.1188], ["N", 0.1667, 0.1667, 0.1188], ["N", 0.3333, 0.5, 0.1188], ["N", 0.5, 0.8333, 0.1188], ["N", 0.5, 0.3333, 0.1188], ["N", 0.6667, 0.6667, 0.1188], ["N", 0.8333, 1.0, 0.1188], ["N", 0.6667, 0.1667, 0.1188], ["N", 0.8333, 0.5, 0.1188], ["N", 0.0, 0.8333, 0.1188], ["N", 1.0, 0.3333, 0.1188], ["Ga", 0.1667, 0.6667, 0.1587], ["Ga", 0.3333, 1.0, 0.1587], ["Ga", 0.1667, 0.1667, 0.1587], ["Ga", 0.3333, 0.5, 0.1587], ["Ga", 0.5, 0.8333, 0.1587], ["Ga", 0.5, 0.3333, 0.1587], ["Ga", 0.6667, 0.6667, 0.1587], ["Ga", 0.8333, 1.0, 0.1587], ["Ga", 0.6667, 0.1667, 0.1587], ["Ga", 0.8333, 0.5, 0.1587], ["Ga", 0.0, 0.8333, 0.1587], ["Ga", 1.0, 0.3333, 0.1587], ["N", 0.0, 0.5, 0.1717], ["N", 0.1667, 0.8333, 0.1717], ["N", 0.0, 0.0, 0.1717], ["N", 0.1667, 0.3333, 0.1717], ["N", 0.3333, 0.6667, 0.1717], ["N", 0.3333, 0.1667, 0.1717], ["N", 0.5, 0.5, 0.1717], ["N", 0.6667, 0.8333, 0.1717], ["N", 0.5, 0.0, 0.1717], ["N", 0.6667, 0.3333, 0.1717], ["N", 0.8333, 0.6667, 0.1717], ["N", 0.8333, 0.1667, 0.1717], ["Ga", 0.0, 0.5, 0.2116], ["Ga", 0.1667, 0.8333, 0.2116], ["Ga", 0.0, 0.0, 0.2116], ["Ga", 0.1667, 0.3333, 0.2116], ["Ga", 0.3333, 0.6667, 0.2116], ["Ga", 0.3333, 0.1667, 0.2116], ["Ga", 0.5, 0.5, 0.2116], ["Ga", 0.6667, 0.8333, 0.2116], ["Ga", 0.5, 0.0, 0.2116], ["Ga", 0.6667, 0.3333, 0.2116], ["Ga", 0.8333, 0.6667, 0.2116], ["Ga", 0.8333, 0.1667, 0.2116], ["N", 0.1667, 0.6667, 0.2246], ["N", 0.3333, 1.0, 0.2246], ["N", 0.1667, 0.1667, 0.2246], ["N", 0.3333, 0.5, 0.2246], ["N", 0.5, 0.8333, 0.2246], ["N", 0.5, 0.3333, 0.2246], ["N", 0.6667, 0.6667, 0.2246], ["N", 0.8333, 1.0, 0.2246], ["N", 0.6667, 0.1667, 0.2246], ["N", 0.8333, 0.5, 0.2246], ["N", 0.0, 0.8333, 0.2246], ["N", 1.0, 0.3333, 0.2246], ["H", 0.3333, 1.0, 0.2454], ["H", 0.1667, 0.1667, 0.2454], ["H", 0.3333, 0.5, 0.2454], ["H", 0.5, 0.8333, 0.2454], ["H", 0.6667, 0.6667, 0.2454], ["H", 0.6667, 0.1667, 0.2454], ["H", 0.8333, 0.5, 0.2454], ["H", 0.0, 0.8333, 0.2454], ["H", 1.0, 0.3333, 0.2454], ["O", 0.8165, 0.5059, 0.8902], ["B", 0.0745, 0.174, 0.712], ["O", 0.2508, 0.178, 0.8152], ["B", 0.6599, 0.1966, 0.732], ["O", 0.3433, 0.4724, 0.7209], ["B", 0.8901, 0.5071, 0.9121], ["O", 0.3423, 0.1984, 0.6052], ["B", 0.9312, 0.8612, 0.673], ["O", 0.4243, 0.3072, 0.9367], ["O", 0.1305, 0.1791, 0.9237], ["O", 0.5269, 0.7094, 0.7387], ["B", 0.5112, 0.7566, 0.7644], ["B", 0.8307, 0.1159, 0.7223], ["O", 0.9107, 0.6694, 0.636], ["B", 0.5352, 0.7468, 0.6664], ["B", 0.032, 0.6422, 0.9499], ["B", 0.7302, 0.9487, 0.9129], ["O", 0.7629, 0.8305, 0.81], ["O", 0.6022, 0.9136, 0.9233], ["B", 0.5965, 0.1358, 0.8489], ["O", 0.712, 0.0111, 0.8141], ["O", 0.3768, 0.1719, 0.7422], ["B", 0.4884, 0.9328, 0.6728], ["O", 0.9905, 0.3665, 0.6793], ["B", 0.4525, 0.6109, 0.621], ["B", 0.0215, 0.8576, 0.8105], ["O", 0.4368, 0.1986, 0.6786], ["B", 0.8229, 0.3857, 0.6208], ["B", 0.4292, 0.5873, 0.7294], ["O", 0.4538, 0.6846, 0.8303], ["O", 0.6535, 0.6309, 0.9227], ["O", 0.2631, 0.9821, 0.8579], ["B", 0.7782, 0.7162, 0.806], ["O", 0.098, 0.963, 0.7926], ["O", 0.4478, 0.7947, 0.6747], ["Hf", 0.9736, 0.0848, 0.8846], ["O", 0.7564, 0.8517, 0.8996], ["O", 0.8544, 0.7877, 0.6019], ["O", 0.5576, 0.5113, 0.9638], ["O", 0.3516, 0.4541, 0.8703], ["B", 0.3503, 0.3162, 0.8178], ["O", 0.1097, 0.7602, 0.9635], ["B", 0.934, 0.4341, 0.6653], ["O", 0.8419, 0.0783, 0.9131], ["O", 0.1704, 0.3267, 0.9631], ["O", 0.0006, 0.5339, 0.8638], ["O", 0.2852, 0.2274, 0.6492], ["Hf", 0.3138, 0.3185, 0.9045], ["B", 0.1052, 0.5623, 0.8463], ["B", 0.4916, 0.2314, 0.7589], ["O", 0.5921, 0.1924, 0.7552], ["O", 0.9738, 0.7697, 0.6803], ["B", 0.1244, 0.9423, 0.8583], ["O", 0.9795, 0.5064, 0.9636], ["B", 0.5434, 0.9961, 0.6235], ["O", 0.1699, 0.8849, 0.6083], ["Hf", 0.281, 0.5834, 0.8076], ["O", 0.8587, 0.3815, 0.9243], ["B", 0.5313, 0.3722, 0.9532], ["O", 0.0642, 0.975, 0.8791], ["O", 0.0785, 0.4462, 0.7879], ["O", 0.8358, 0.4133, 0.7882], ["B", 0.2519, 0.1705, 0.7438], ["O", 0.382, 0.6695, 0.6088], ["O", 0.6353, 0.831, 0.9645], ["O", 0.1263, 0.2872, 0.8786], ["O", 0.5706, 0.0051, 0.6503], ["B", 0.9586, 0.669, 0.6621], ["O", 0.1974, 0.1737, 0.7685], ["O", 0.8829, 0.0631, 0.8497], ["O", 0.4733, 0.3555, 0.8319], ["O", 0.989, 0.6317, 0.9238], ["B", 0.8896, 0.3709, 0.9503], ["O", 0.5016, 0.1152, 0.8685], ["O", 0.6166, 0.3286, 0.9633], ["O", 0.7791, 0.1893, 0.7348], ["B", 0.2875, 0.9578, 0.6233], ["O", 0.6974, 0.3414, 0.6084], ["B", 0.2541, 0.4717, 0.9499], ["O", 0.6646, 0.5862, 0.8105], ["Hf", 0.5215, 0.563, 0.8415], ["O", 0.7415, 0.0063, 0.7054], ["B", 0.5788, 0.9011, 0.9507], ["O", 0.9189, 0.8854, 0.6458], ["B", 0.3713, 0.0985, 0.8697], ["B", 0.0366, 0.2078, 0.6198], ["B", 0.7662, 0.0595, 0.8396], ["B", 0.8963, 0.7812, 0.6277], ["O", 0.6318, 0.0114, 0.6027], ["B", 0.7649, 0.9111, 0.6922], ["B", 0.6826, 0.7067, 0.8985], ["O", 0.6651, 0.7993, 0.678], ["O", 0.0174, 0.077, 0.9653], ["B", 0.2769, 0.2409, 0.6221], ["O", 0.8952, 0.9248, 0.6925], ["O", 0.4855, 0.5202, 0.6084], ["O", 0.0401, 0.8606, 0.8377], ["O", 0.2902, 0.0133, 0.6482], ["O", 0.3824, 0.6918, 0.7755], ["O", 0.1856, 0.1618, 0.7201], ["O", 0.077, 0.2106, 0.6853], ["B", 0.9573, 0.4297, 0.7875], ["O", 0.9518, 0.1225, 0.5995], ["O", 0.1614, 0.6541, 0.8261], ["B", 0.1825, 0.105, 0.7923], ["O", 0.6279, 0.8612, 0.7759], ["O", 0.2703, 0.5778, 0.966], ["O", 0.9073, 0.7366, 0.8004], ["O", 0.8469, 0.2549, 0.9648], ["O", 0.638, 0.6406, 0.8748], ["O", 0.4535, 0.9976, 0.6917], ["O", 0.964, 0.148, 0.7283], ["B", 0.5012, 0.1396, 0.6927], ["B", 0.2124, 0.4084, 0.8653], ["O", 0.3493, 0.193, 0.8833], ["O", 0.803, 0.6847, 0.9624], ["B", 0.8627, 0.505, 0.864], ["O", 0.9507, 0.4402, 0.6078], ["O", 0.6003, 0.1925, 0.8243], ["O", 0.6176, 0.2221, 0.7074], ["O", 0.5015, 0.6473, 0.6472], ["O", 0.506, 0.9572, 0.9627], ["Hf", 0.6553, 0.3759, 0.81], ["O", 0.1716, 0.4791, 0.8486], ["O", 0.3298, 0.4263, 0.8122], ["O", 0.8224, 0.3655, 0.6484], ["O", 0.1816, 0.2855, 0.6117], ["B", 0.3387, 0.1451, 0.6588], ["B", 0.1017, 0.1871, 0.9498], ["B", 0.6982, 0.8989, 0.8002], ["O", 0.7798, 0.4714, 0.8427], ["B", 0.0205, 0.2693, 0.6699], ["O", 0.99, 0.2252, 0.6432], ["O", 0.5155, 0.3244, 0.7789], ["O", 0.4124, 0.9684, 0.6129], ["B", 0.6803, 0.6255, 0.9492], ["O", 0.2964, 0.4743, 0.925], ["O", 0.9909, 0.5729, 0.6709], ["O", 0.6991, 0.1055, 0.8563]]}, "definitions": "The barrier for holes is the channel's valence edge less the insulator's, and that for electrons is the insulator's conduction edge less the channel's. By our own rule, the glass's valence edge passes over one filled level for every 20 anions, which in oxides usually puts it 0.2 to 0.7 eV under the highest, and with nitrogen can put it further. Its conduction edge passes over up to as many empty levels that are spread over fewer than ten atoms.", "notes_on_the_results": {"known_limit": "Against 12 measured cases on GaN and SiC, ten of this method's conduction edges were within about 0.8 eV, as often high as low. MgO's was about 3 eV too low, and that of an oxide of Al and Ti 1.5 eV too high. So a change in the barrier for electrons between insulators was no better than predicting none. "}, "run_times": ["r²SCAN and HSE06 on the channel's crystal (4 atoms): 11 s on 16 vCPUs (Intel Xeon).", "melt, quench and vibrations of the glass with PET-MAD, 6 runs (125 atoms): 3,006 to 3,530 s each on 4 vCPUs (AMD EPYC, Intel Xeon).", "r²SCAN relaxation of the glass in the DFT code, 6 runs (125 atoms): 363 to 659 s each on 16 vCPUs (AMD EPYC).", "levels of the glass in the DFT code, once with HSE06 and twice with dielectric-dependent PBE0, 6 runs (125 atoms): 236 to 703 s each on 16 vCPUs (AMD EPYC, Intel Xeon).", "melt and quench of the insulator on the channel with PET-MAD, 10 runs (307 atoms): 1,235 to 3,859 s each on 16 vCPUs (AMD EPYC).", "r²SCAN relaxation of the stack in the DFT code, 10 runs (397 atoms): 432 to 1,212 s each on 16 vCPUs (AMD EPYC, Intel Xeon)."]}